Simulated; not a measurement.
{"formula": "Sr2Pt4GaSn3", "space_group": "P-4m2", "property": "orbital make-up of the electronic states", "method": {"name": "r²SCAN, with Löwdin's projections of the states", "program": "our DFT code", "known_error": "In our tests on 61 crystals, our DFT code and VASP agreed within 0.05 eV on a centre and 1 point on a share nine times in ten, but another choice of orbitals often changes a share by 10 to 60% of itself, and typically moves a centre by 0.1 eV, or by 0.3 for an early metal's d and 0.7 for a metal's p."}, "notes": ["Our DFT code projects the states on free atoms' orbitals, made orthogonal by Löwdin's method, and our own script averages over energy, so counts and shares are approximate.", "A shell's centre is the mean energy of the middle 80% of its filled states, over all its element's atoms, and its marks are the means around their 10% and 90% points. Its count includes its share of the bonds, so a formally empty shell has one too.", "Energies are from the Fermi level, and states are counted down to −12 eV, or −17 for Ga 4s, Ga 4p, Sn 5s and Sn 5p. A shell may have gaps between its marks, so its centre is a mean and needn't be a level. Weight in a distant band can pull a mark far out, and the centre too.", "Densities of states are of both spins, and are converged to about 5%, except beside narrow peaks and in dips. Those at the Fermi level are averaged over about 0.1 eV, so beside a steep edge they take in its tail.", "The rest of the states lies in shells that aren't named, such as most elements' outer s, or in no orbital, as between the atoms. Most metals' empty p shells aren't projected on, so their neighbours' counts and shares take in part of that weight.", "The empty d shell of Sr is projected on for the shares, and not for the counts.", "The d shell of Sr is wide enough to take in part of the neighbours' states, so its weight at the Fermi level can be too high.", "These states are calculated without spin–orbit coupling, which would split Pt 5d and Sn 5p."], "structure": {"cell": {"a": 4.583, "c": 10.668}, "sites": [["Sr", "2g", 0, 0.5, 0.2507], ["Pt", "1a", 0, 0, 0], ["Pt", "1b", 0.5, 0.5, 0], ["Pt", "2g", 0, 0.5, 0.6228], ["Ga", "1c", 0.5, 0.5, 0.5], ["Sn", "1d", 0, 0, 0.5], ["Sn", "2g", 0, 0.5, 0.8717]], "relaxed_in": "r²SCAN", "starting_structure": "a calculated one from the Alexandria database"}, "values": {"filled_shells": {"Pt 5d": {"electrons_per_atom": 9.1, "centre_eV": -3.4, "lower_mark_eV": -4.9, "upper_mark_eV": -1.9}, "Ga 4s": {"electrons_per_atom": 1.4, "centre_eV": -6.31, "lower_mark_eV": -9.0, "upper_mark_eV": -1.5}, "Ga 4p": {"electrons_per_atom": 2.2, "centre_eV": -3.14, "lower_mark_eV": -7.4, "upper_mark_eV": -0.3}, "Sn 5s": {"electrons_per_atom": 1.5, "centre_eV": -7.83, "lower_mark_eV": -9.6, "upper_mark_eV": -2.0}, "Sn 5p": {"electrons_per_atom": 2.9, "centre_eV": -3.35, "lower_mark_eV": -5.8, "upper_mark_eV": -0.5}}, "states_at_the_fermi_level_per_eV_per_atom": 0.5, "mean_states_per_eV_per_atom_in_ranges_from_the_fermi_level": {"−1.5 to 0 eV": 0.47, "−0.3 to 0 eV": 0.53, "0 to 0.3 eV": 0.47, "0 to 1.5 eV": 0.39}, "shares_at_the_fermi_level_percent": {"Sn 5p": 30, "Pt 5d": 25, "Sr 4d": 20, "Ga 4p": 11, "Sn 5s": 3, "Ga 4s": 1, "the rest": 9}, "states_at_the_fermi_level_per_eV_per_atom_of_its_element": {"Sr 4d": 0.49, "Pt 5d": 0.32, "Ga 4s": 0.045, "Ga 4p": 0.56, "Sn 5s": 0.054, "Sn 5p": 0.51}}, "ground_state": {"method": "r²SCAN", "program": "our DFT code", "energy_above_hull_meV_per_atom": 26, "magnetic_order": "none"}, "notes_on_the_results": {"notes": ["Within 1.5 eV of the Fermi level the density of states, per eV and atom and averaged over about 0.1 eV, is highest (0.59) at −0.50 eV. Within 1.5 eV of the Fermi level it is lowest (0.32) at +1.30 eV."]}, "run_times": {"this_property": ["Our DFT code, r²SCAN single point with density of states, 2 runs (10 atoms, 256 k-points, 1,176-point k-mesh for the density of states): 38 to 39 s each on 16 vCPUs (AMD EPYC).", "Of these, the runs added for the analysis of the shells (methods run: r²SCAN) used 10 vCPU-minutes.", "Of these, the runs added for the analysis of the Fermi level (methods run: r²SCAN) used 10 vCPU-minutes.", "A calculation may also rest on runs that weren't added for it."]}}